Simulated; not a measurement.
{"material": "NaAlGe", "space_group": "P4/nmm (129)", "method": "Plane-wave PAW DFT in our DFT code, on a perfect, fully ordered crystal, which may really be disordered, or stable only at another pressure or temperature. The main method, r²SCAN, relaxed it at 0 K within its space group, and searched its primitive cell for a lower electronic or magnetic state. Its Fermi surface is in r²SCAN, PBEsol, LAK (the meta-GGA of Lebeda, Aschebrock and Kümmel), HSE06 and r²SCAN with spin–orbit coupling, all from that structure and any moments, with no further search. Spin–orbit coupling is left out unless it's named. The interpolated bands were cut into sheets at a row of energies, for a thermal mean at 295 K, and Chambers's formula was summed over the electrons' semiclassical orbits on them, without magnetic breakdown. Except in any section on phonons, the scattering isn't calculated. Every state is assumed to have either the same mean free path λ or the same relaxation time, whose size then cancels from the weak-field Hall coefficient. In r²SCAN, PBEsol, LAK, HSE06 and r²SCAN with spin–orbit coupling the sheets are the program's coarser ones, since the run with the usual ones failed. The Hall tensors for assumed scattering in r²SCAN, PBEsol, LAK, HSE06 and r²SCAN with spin–orbit coupling, at 295 and 0 K, and any bands' parts of them, come instead from further runs, in which our own code summed the weak-field limit of Chambers's formula over the sheets' triangles, with no orbits. Those sheets were cut at the usual accuracy.", "definitions": "The Hall tensor R is that of E = (R B) × J, and is negative for electrons. Its mean is a third of its trace. The Hall density is 1/|eR|, from that mean, and counts the carriers only for a single round pocket. ρλ is the resistivity times an equal path, and its mean is that of the mean conductivity. The Hall mobility is the size of the mean R over the mean resistivity, so in an anisotropic metal it mixes directions. It's left out where the anisotropy is extreme, or puts it above the mobility for every choice of axes. The ballistic conductance is per area of the named plane. x lies along a, y in the plane of a and b, and z at right angles to both.", "tests": "Our tests, as shares of a Hall tensor's largest component (or of 0.5e-10 m³/C, if that is more), for assumed scattering: in the main method, finer meshes and sheets moved about 4,000 metals' tensors at 0 K by a median 0.3%, about one in 100 by over 10%, and the worst by 56%. Our own sum over the triangles stands in for the orbits where the usual sheets failed, where ρλ differs over tenfold between directions, or where the tensors at 0 and 295 K lie very far apart. In PBEsol, VASP with BoltzTraP2 repeated 131 cells of up to 8 atoms within a median 2.5% for equal paths and 5% for equal times, though a tenth were over about 20% off, and the worst 73%. The finer settings moved the mean transverse magnetoresistance at 100 T nm by a median 0.3% of itself and up to 20%, where it's over 0.001%. HSE06's k-mesh is twice as coarse as the others', and neither it nor the phonons' meshes were tested.", "lab_check": "Our Hall coefficients missed their lab check, which was fixed beforehand for equal paths. In 15 nonmagnetic compounds at room temperature, two of them silicides and none an aluminide, the main method's differed from the measured ones by a median 59%, with one sign wrong, and 5 of 14 elements' signs were wrong too. For equal times the compounds' differed by 57%, with no sign wrong. With the phonons' own scattering they differed by 39%, with no sign wrong, in the 14 that gave a value. Most of the measurements are of films or were read off figures, and three doubtful ones were left out. Other studies of three of our worst misses, which we looked for only afterwards, differ from those used by up to tenfold and lie nearer to ours, so these figures may overstate our errors up to twofold.", "doubts": ["Some of these results are doubtful; see the notes after them."], "with_the_phonons'_scattering": "Its phonons weren't calculated, so its stability is unchecked too.", "Hall_coefficient_at_295_K_for_assumed_scattering_1e-10_m3_C": {"r²SCAN": {"equal_mean_free_paths": {"field along a": 291.0, "field along c": -10.0, "mean": 191.0}, "equal_relaxation_times": {"field along a": 133.0, "field along c": -55.6, "mean": 70.1}}, "PBEsol": {"equal_mean_free_paths": {"field along a": 108.0, "field along c": 5.16, "mean": 73.8}, "equal_relaxation_times": {"field along a": 57.6, "field along c": -5.3, "mean": 36.6}}, "LAK": {"equal_mean_free_paths": {"field along a": 254.0, "field along c": -4.96, "mean": 168.0}, "equal_relaxation_times": {"field along a": 119.0, "field along c": -43.3, "mean": 64.7}}, "HSE06": {"equal_mean_free_paths": {"field along a": 324.0, "field along c": -14.1, "mean": 211.0}, "equal_relaxation_times": {"field along a": 144.0, "field along c": -71.2, "mean": 72.4}}, "r²SCAN with spin–orbit coupling": {"equal_mean_free_paths": {"field along a": 268.0, "field along c": -24.7, "mean": 171.0}, "equal_relaxation_times": {"field along a": 120.0, "field along c": -84.5, "mean": 51.9}}}, "its_mean_for_equal_paths": {"sign": "All 5 methods with a value have it positive, though they share that assumption.", "range_across_methods_1e-10_m3_C": 137.0, "as_percent_of_their_mean_size": 84.0}, "from_that_mean": {"r²SCAN": {"sign": "as of holes", "Hall_density_1e22_per_cm3": 0.0327, "Hall_density_per_atom": 0.00689, "Hall_mobility_for_each_nm_of_path_cm2_V_s": 18.6}, "PBEsol": {"sign": "as of holes", "Hall_density_1e22_per_cm3": 0.0846, "Hall_density_per_atom": 0.0178, "Hall_mobility_for_each_nm_of_path_cm2_V_s": 12.0}, "LAK": {"sign": "as of holes", "Hall_density_1e22_per_cm3": 0.0372, "Hall_density_per_atom": 0.00785, "Hall_mobility_for_each_nm_of_path_cm2_V_s": 18.0}, "HSE06": {"sign": "as of holes", "Hall_density_1e22_per_cm3": 0.0295, "Hall_density_per_atom": 0.00623, "Hall_mobility_for_each_nm_of_path_cm2_V_s": 19.1}, "r²SCAN with spin–orbit coupling": {"sign": "as of holes", "Hall_density_1e22_per_cm3": 0.0366, "Hall_density_per_atom": 0.00771, "Hall_mobility_for_each_nm_of_path_cm2_V_s": 15.6}}, "by_band_in_r²SCAN_for_equal_paths": {"about": "The bands near the Fermi level, upwards in energy, but for those with next to no part. Two that a screw axis sticks together on a face of the zone count as one.", "bands": [{"percent_of_the_conductivity": 58.5, "part_of_the_mean_Hall_coefficient_1e-10_m3_C": 178.0}, {"percent_of_the_conductivity": 41.5, "part_of_the_mean_Hall_coefficient_1e-10_m3_C": 12.6}]}, "magnetoresistance": {"about": "The rise of the resistivity in a field, in % and to no finer than 0.001, for equal paths. It depends only on the field times the path. A mean is over fields and currents along x, y and z. These values have no lab check.", "transverse_mean": {"r²SCAN": {"100 T nm": 6.6, "1000 T nm": 160.0}, "PBEsol": {"100 T nm": 5.7, "1000 T nm": 140.0}, "LAK": {"100 T nm": 6.7, "1000 T nm": 160.0}, "HSE06": {"100 T nm": 6.8, "1000 T nm": 160.0}, "r²SCAN with spin–orbit coupling": {"100 T nm": 6.1, "1000 T nm": 150.0}}, "longitudinal_mean": {"r²SCAN": {"100 T nm": 1.8, "1000 T nm": 13.0}, "PBEsol": {"100 T nm": 1.6, "1000 T nm": 16.0}, "LAK": {"100 T nm": 1.8, "1000 T nm": 14.0}, "HSE06": {"100 T nm": 1.9, "1000 T nm": 13.0}, "r²SCAN with spin–orbit coupling": {"100 T nm": 1.9, "1000 T nm": 11.0}}, "in_r²SCAN_at_100_T_nm": {"field along x": {"current along x": 0.72, "current along y": 2.3, "current along z": 5.3}, "field along y": {"current along x": 2.3, "current along y": 0.73, "current along z": 5.3}, "field along z": {"current along x": 12.0, "current along y": 12.0, "current along z": 4.1}}}, "Fermi_surface": {"r²SCAN": {"rho_lambda_1e-16_ohm_m2": {"along a": 71.2, "along c": 883.0, "mean": 103.0}, "mean_speed_1e5_m_s": 4.53, "ballistic_conductance_1e15_S_m2": {"(001)": 0.017, "(100)": 0.0844, "(110)": 0.0938, "(101)": 0.0757, "(111)": 0.0876}}, "PBEsol": {"rho_lambda_1e-16_ohm_m2": {"along a": 42.3, "along c": 646.0, "mean": 61.4}, "mean_speed_1e5_m_s": 4.8, "ballistic_conductance_1e15_S_m2": {"(001)": 0.0286, "(100)": 0.144, "(110)": 0.157, "(101)": 0.127, "(111)": 0.146}}, "LAK": {"rho_lambda_1e-16_ohm_m2": {"along a": 64.3, "along c": 862.0, "mean": 93.0}, "mean_speed_1e5_m_s": 4.66, "ballistic_conductance_1e15_S_m2": {"(001)": 0.0181, "(100)": 0.0933, "(110)": 0.103, "(101)": 0.0836, "(111)": 0.0965}}, "HSE06": {"rho_lambda_1e-16_ohm_m2": {"along a": 77.0, "along c": 911.0, "mean": 111.0}, "mean_speed_1e5_m_s": 4.8, "ballistic_conductance_1e15_S_m2": {"(001)": 0.0159, "(100)": 0.0778, "(110)": 0.0872, "(101)": 0.0699, "(111)": 0.0814}}, "r²SCAN with spin–orbit coupling": {"rho_lambda_1e-16_ohm_m2": {"along a": 76.0, "along c": 967.0, "mean": 110.0}, "mean_speed_1e5_m_s": 4.4, "ballistic_conductance_1e15_S_m2": {"(001)": 0.0161, "(100)": 0.0814, "(110)": 0.0865, "(101)": 0.0723, "(111)": 0.0807}}}, "at_0_K": {"Hall_coefficient_1e-10_m3_C": {"r²SCAN": {"equal_mean_free_paths": {"field along a": 272.0, "field along c": -8.07, "mean": 179.0}, "equal_relaxation_times": {"field along a": 139.0, "field along c": -59.7, "mean": 72.8}}, "PBEsol": {"equal_mean_free_paths": {"field along a": 118.0, "field along c": 5.96, "mean": 80.4}, "equal_relaxation_times": {"field along a": 63.4, "field along c": -6.05, "mean": 40.2}}, "LAK": {"equal_mean_free_paths": {"field along a": 238.0, "field along c": -3.96, "mean": 157.0}, "equal_relaxation_times": {"field along a": 123.0, "field along c": -46.8, "mean": 66.1}}, "HSE06": {"equal_mean_free_paths": {"field along a": 303.0, "field along c": -11.6, "mean": 198.0}, "equal_relaxation_times": {"field along a": 151.0, "field along c": -74.8, "mean": 75.8}}, "r²SCAN with spin–orbit coupling": {"equal_mean_free_paths": {"field along a": 261.0, "field along c": -30.7, "mean": 163.0}, "equal_relaxation_times": {"field along a": 128.0, "field along c": -100.0, "mean": 51.6}}}, "largest_change_of_a_component_with_finer_meshes_and_sheets_in_r²SCAN": {"equal_mean_free_paths": {"1e-10_m3_C": 0.35, "percent_of_the_largest_component": 0.1}, "equal_relaxation_times": {"1e-10_m3_C": 0.13, "percent_of_the_largest_component": 0.1}}}, "copper_calculated_likewise": {"Hall_coefficient_at_295_K_1e-10_m3_C": {"with_the_phonons'_scattering": {"r²SCAN": -0.399, "PBEsol": -0.389, "RPBE": -0.477}, "equal_mean_free_paths": {"r²SCAN": -0.357, "PBEsol": -0.358, "LAK": -0.35, "HSE06": -0.375}, "equal_relaxation_times": {"r²SCAN": -0.452, "PBEsol": -0.453, "LAK": -0.444, "HSE06": -0.472}}, "transverse_magnetoresistance_at_100_T_nm_percent": {"r²SCAN": 0.027, "PBEsol": 0.027, "LAK": 0.027, "HSE06": 0.028}}, "structure_in_r²SCAN": {"conventional_cell": {"lengths_A": [4.1479, 4.1479, 7.3543], "angles_deg": [90.0, 90.0, 90.0]}, "primitive_vectors_A": [[4.1479, 0.0, 0.0], [0.0, 4.1479, 0.0], [0.0, 0.0, 7.3543]], "fractional_sites": [["Na", 0.5, 0.0, 0.3613], ["Na", 0.0, 0.5, 0.6387], ["Al", 0.0, 0.0, 0.0], ["Al", 0.5, 0.5, 0.0], ["Ge", 0.5, 0.0, 0.7862], ["Ge", 0.0, 0.5, 0.2138]]}, "notes_on_the_results": {"doubts": ["In r²SCAN its ρλ differs 12-fold between directions, so a polycrystal's Hall coefficient can lie far from this mean."]}, "run_times": ["r²SCAN relaxation of the crystal, with a search for lower electronic states, in our DFT code (6 atoms): 126 s on 32 vCPUs (Intel Xeon).", "r²SCAN Fermi sheets at 295 K, with their orbits in a magnetic field, in our DFT code, in which at least one calculation stopped for want of memory: 22 s on 16 vCPUs (AMD EPYC).", "r²SCAN Fermi sheets at 295 K, with their orbits in a magnetic field, in our DFT code (6 atoms): 63 s on 16 vCPUs (AMD EPYC).", "r²SCAN Fermi sheets at 0 K, with their orbits in a magnetic field, in our DFT code, 2 runs (6 atoms): 28 to 42 s each on 16 vCPUs (AMD EPYC, Intel Xeon).", "PBEsol Fermi sheets at 295 K, with their orbits in a magnetic field, in our DFT code, in which at least one calculation stopped for want of memory: 32 s on 16 vCPUs (Intel Xeon).", "PBEsol Fermi sheets at 295 K, with their orbits in a magnetic field, in our DFT code (6 atoms): 23 s on 16 vCPUs (AMD EPYC).", "PBEsol Fermi sheets at 0 K, with their orbits in a magnetic field, in our DFT code (6 atoms): 11 s on 16 vCPUs (AMD EPYC).", "LAK Fermi sheets at 295 K, with their orbits in a magnetic field, in our DFT code, in which at least one calculation stopped for want of memory: 23 s on 16 vCPUs (AMD EPYC).", "LAK Fermi sheets at 295 K, with their orbits in a magnetic field, in our DFT code (6 atoms): 58 s on 16 vCPUs (AMD EPYC 9755).", "LAK Fermi sheets at 0 K, with their orbits in a magnetic field, in our DFT code (6 atoms): 27 s on 16 vCPUs (Intel Xeon).", "HSE06 Fermi sheets at 295 K, with their orbits in a magnetic field, in our DFT code, in which at least one calculation stopped for want of memory: 28 s on 16 vCPUs (Intel Xeon).", "HSE06 Fermi sheets at 295 K, with their orbits in a magnetic field, in our DFT code (6 atoms): 57 s on 16 vCPUs (AMD EPYC).", "HSE06 Fermi sheets at 0 K, with their orbits in a magnetic field, in our DFT code (6 atoms): 44 s on 16 vCPUs (AMD EPYC 9755).", "r²SCAN with spin–orbit coupling Fermi sheets at 295 K, with their orbits in a magnetic field, in our DFT code, in which at least one calculation stopped for want of memory: 88 s on 16 vCPUs (AMD EPYC).", "r²SCAN with spin–orbit coupling Fermi sheets at 295 K, with their orbits in a magnetic field, in our DFT code (6 atoms): 66 s on 16 vCPUs (Intel Xeon).", "r²SCAN with spin–orbit coupling Fermi sheets at 0 K, with their orbits in a magnetic field, in our DFT code (6 atoms): 33 s on 16 vCPUs (Intel Xeon).", "r²SCAN Fermi sheets at 295 K, for the sum over their triangles, in our DFT code (6 atoms): 317 s on 16 vCPUs (Intel Xeon).", "PBEsol Fermi sheets at 295 K, for the sum over their triangles, in our DFT code (6 atoms): 58 s on 16 vCPUs (AMD EPYC).", "LAK Fermi sheets at 295 K, for the sum over their triangles, in our DFT code (6 atoms): 153 s on 16 vCPUs (Intel Xeon).", "HSE06 Fermi sheets at 295 K, for the sum over their triangles, in our DFT code (6 atoms): 230 s on 16 vCPUs (Intel Xeon).", "r²SCAN with spin–orbit coupling Fermi sheets at 295 K, for the sum over their triangles, in our DFT code (6 atoms): 421 s on 16 vCPUs (Intel Xeon).", "r²SCAN Fermi sheets at 0 K, for the sum over their triangles, in our DFT code (6 atoms): 27 s on 16 vCPUs (Intel Xeon)."]}